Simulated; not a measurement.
{"formula": "La2Cu2SnGe", "space_group": "P-6m2", "property": "plasma frequency and Fermi velocity", "method": {"name": "r²SCAN", "program": "The DFT code and BoltzTraP2 26.3.1", "known_error": "In our tests on 28 metals, its plasma frequencies missed the measured ones by 13% in the median and were mostly too high, most of all in the magnets Fe and FeSn, at 1.7 and 2.6 times the measured."}, "notes": ["BoltzTraP2 interpolated the bands from 1932 irreducible k-points. The sums over the Fermi surface are at 300 K, without spin–orbit coupling. The plasma frequency is Drude's, unscreened. All electrons are taken to have one mean free path λ, which isn't calculated. Correlations that make electrons heavier are left out."], "values": {"plasma_frequency_eV": 2.02, "rms_fermi_velocity_1e5_m_per_s": 4.1, "resistivity_times_mean_free_path_1e-16_ohm_m2": 56.4, "lowest_plasma_frequency_eV": 0.83, "highest_plasma_frequency_eV": 2.41, "resistivity_times_mean_free_path_along_best_axis_1e-16_ohm_m2": 41.7, "resistivity_times_mean_free_path_along_worst_axis_1e-16_ohm_m2": 191}, "structure": {"cell": {"a": 4.437, "c": 8.323}, "sites": [["La", "2g", 0, 0, 0.2397], ["Cu", "1c", "1/3", "2/3", 0], ["Cu", "1f", "2/3", "1/3", 0.5], ["Sn", "1d", "1/3", "2/3", 0.5], ["Ge", "1e", "2/3", "1/3", 0]], "relaxed_in": "r²SCAN", "starting_structure": "a calculated one from the Open Quantum Materials Database"}, "ground_state": {"method": "r²SCAN", "program": "dft", "energy_above_hull_meV_per_atom": 18, "magnetic_order": "none"}, "notes_on_the_results": {"notes": ["The plasma frequency is 2.41 eV in the ab plane and 0.83 along c, with a root mean square of 2.02. On their own k-mesh, these sums have 0.22 states per eV and atom at the Fermi level.", "The resistivity times λ is 41.7 × 10⁻¹⁶ Ω m² in the ab plane and 191 along c, with a harmonic mean of 56.4."]}, "run_times": {"this_property": ["r²SCAN single point with band energies, 2 runs (6 atoms, 405 k-points): 23 s (bands at 64 k-points) and 24 s (bands at 135 k-points) on 4 vCPUs (AMD EPYC).", "r²SCAN single point with band energies, 7 runs (6 atoms, 405 k-points): from 10 s (bands at 320 k-points) to 38 s (bands at 1,932 k-points) on 16 vCPUs (AMD EPYC), summing to 2.0 min.", "BoltzTraP2, band interpolation and Boltzmann transport, 5 runs (6 atoms): from 3 s (5 bands, 288 irreducible k-points) to 37 s (6 bands, 1,932 irreducible k-points) on 4 vCPUs (AMD EPYC), summing to 54 s.", "Together these used 38 vCPU-minutes."]}}